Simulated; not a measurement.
{"material": "P-3m1 ZrTe₂(0001) on P6₃22 Ni₃N(0001)", "family": "joints between two conductors", "design": {"substrate": "Ni3N", "film": "ZrTe2", "fit": 1}, "method": "One abrupt interface between two stoichiometric slabs in vacuum, at 0 K, with the film strained to the substrate. Indices are on the axes of each space group's standard setting. Each crystal was relaxed beforehand in r²SCAN+rVV10 in VASP. The learned potential PET-MAD ranked its faces and endings, and with D3 chose the arrangement, and but for magnetic metals and some other magnets set the film's thinning and inner displacements and each slab's far face, which DFT holds as they are. r²SCAN+rVV10 in our DFT code (PAW, 480 eV, dipole correction) relaxed up to 6 Å on each side of the interface, and the same atoms of each slab alone, for up to three pairs of endings. The values are those of the pair with the highest work of separation less the cost of its two cuts, which is the potential's less what the bare slabs gain in DFT.", "check_against_measurements": {"summary": "The works were compared with published values for 30 pairs. The 6 pairs of solid elements, whose values rest on estimated surface energies, were 0.27 J/m² off (root mean square), but the 24 of a metal on a carbide, nitride or boride, mostly measured as liquid drops and then raised by 28% (the median by which the solid metals' calculated surface energies exceed their liquids' measured surface tensions), were 1.3 J/m² too high on average, and their differences hardly beat predicting none (1.15 against 1.26 J/m²). The work functions of 41 faces, nearly all of elements, were 0.31 eV off, and 0.11 eV too low on average. Works between other compounds, and the distance, are unchecked. About a fifth of the library was added after this comparison: most of its magnets, ordered alloys and semimetals, every crystal of over 24 atoms, and those with Pr, Nd or a noble gas.", "properties": {"work of separation": {"bar": "missed, with an error in a change of 1.18 J/m², against a bar of 0.45 and 1.44 for predicting no change", "least_change_taken_as_resolved": "1.45 J/m²"}, "contact potential": {"bar": "missed, with an error in a change of 0.41 eV, against a bar of 0.30 and 0.82 for predicting no change", "least_change_taken_as_resolved": "0.45 eV"}}}, "warnings": ["Nothing tests how far the two crystals would react in time, or whether this interface could be grown. Other faces, endings or oxygen contents can give very different values."], "caution": "Some of these results are doubtful; see the notes after them.", "substrate": {"formula": "Ni3N", "space_group": "P6_322", "lattice_lengths_A": [4.57, 4.57, 4.228], "face": "(0001)", "cells_in_the_ending": 1, "outer_planes_before_relaxing": "Ni₃, N at 1.1 Å, Ni₃ at 2.1 Å", "on_the_relaxed_bare_face": "each element's outermost atom lies at a depth of 0.0 Å for Ni and 0.8 Å for N", "bare_work_function_eV": 5.29}, "film": {"formula": "ZrTe2", "space_group": "P-3m1", "lattice_lengths_A": [3.989, 3.989, 6.779], "face": "(0001)", "cells_in_the_ending": 1, "outer_planes_before_relaxing": "Te, Zr at 1.8 Å", "on_the_relaxed_bare_face": "each element's outermost atom lies at a depth of 0.0 Å for Te and 1.8 Å for Zr", "note": "The lattice lengths are the unstrained crystal's, and the bare levels the strained film's.", "bare_work_function_eV": 5.0}, "fit": "4 cells of ZrTe₂(0001) on 3 of Ni₃N(0001), with [1-210] along [1-100], in 54.3 Å² and 96 atoms; the film is strained by −0.8% and −0.8% in the plane and +0.7% along its normal", "values": {"work_of_separation_J_per_m2": 1.54, "shortest_distance_across_A": 2.41, "contact_potential_eV": -0.29}, "standard_errors": {}, "definitions": {"work_of_separation_J_per_m2": "The energy to part the interface into two relaxed slabs, with the film still strained.", "shortest_distance_across_A": "The shortest distance between an atom of the substrate and one of the film.", "contact_potential_eV": "The film's work function less the substrate's, on the bare faces that join."}, "search": ["the learned potential PET-MAD, with D3's dispersion, relaxed 32 placings of 2 pairs of endings, and has a work of separation of 1.68 J/m² for this one", "Ni₃N ends, before relaxing and in one cell of its face, in Ni₃, N at 1.1 Å, Ni₃ at 2.1 Å", "ZrTe₂ ends, before relaxing and in one cell of its face, in Te, Zr at 1.8 Å"], "other_endings": ["in the same DFT with Ni₃N ending in N, Ni₃ at 1.1 Å, N at 2.1 Å, which ranks 1.14 J/m² behind: contact potential −0.63 eV and work of separation 0.40 J/m², with a bare work function of 5.63 eV for Ni₃N and Te–N nearest across (its joined cell's furthest atom, of N, moved 0.25 Å)"], "bonding": "shortest distance across 2.41 Å (Te–Ni, the film's atom first); contacts within 1.17 times their covalent radii and 0.7 Å of both atoms' shortest: Te–Ni 14.7 per nm² at 2.41–3.01 Å", "structure": {"cell_A": [[0.0, 7.916, 0.0], [-6.856, -3.958, 0.0], [0.0, 0.0, 38.4]], "symbols": "N Ni Ni Ni N Ni Ni Ni N Ni Ni Ni N Ni Ni Ni N Ni Ni Ni N Ni Ni Ni N Ni Ni Ni N Ni Ni Ni N Ni Ni Ni N Ni Ni Ni N Ni Ni Ni N Ni Ni Ni N Ni Ni Ni N Ni Ni Ni N Ni Ni Ni N Ni Ni Ni N Ni Ni Ni N Ni Ni Ni Te Zr Te Te Zr Te Te Zr Te Te Zr Te Te Zr Te Te Zr Te Te Zr Te Te Zr Te", "substrate_atoms": 72, "positions_from_the_learned_potential_A": [[-4.57, 2.64, 7.21], [-1.51, -0.03, 8.1], [-6.07, 2.67, 8.11], [-3.84, 1.32, 8.1], [-2.29, 1.32, 9.14], [-5.33, 1.29, 10.23], [-3.02, 2.66, 10.23], [-3.07, 0.01, 10.23], [-4.57, 2.64, 11.27], [-1.5, -0.0, 12.33], [-6.11, 2.66, 12.33], [-3.82, 1.3, 12.33], [-2.29, 1.32, 13.38], [-5.32, 1.3, 14.43], [-3.04, 2.66, 14.43], [-3.07, -0.0, 14.43], [-4.57, 2.64, 15.48], [-1.48, -0.0, 16.52], [-6.1, 2.64, 16.55], [-3.82, 1.31, 16.53], [-2.29, 1.3, 17.61], [-5.27, 1.31, 18.56], [-3.07, 2.67, 18.57], [-3.07, -0.04, 18.53], [-6.85, -1.32, 7.21], [-3.8, 3.93, 8.1], [-1.5, 2.67, 8.11], [-6.13, -2.64, 8.1], [-4.57, -2.64, 9.14], [-0.76, 1.29, 10.23], [-5.31, -1.3, 10.23], [-5.36, 3.97, 10.23], [-6.86, -1.32, 11.27], [-3.78, 3.96, 12.33], [-1.54, 2.66, 12.33], [-6.11, -2.66, 12.33], [-4.57, -2.64, 13.38], [-0.75, 1.3, 14.43], [-5.32, -1.3, 14.43], [-5.36, 3.96, 14.44], [-0.0, 2.64, 15.48], [-3.79, 3.95, 16.55], [-1.54, 2.65, 16.53], [-6.11, -2.64, 16.55], [-4.56, -2.61, 17.63], [-0.73, 1.29, 18.59], [-5.31, -1.26, 18.61], [-5.38, 3.92, 18.53], [-2.28, 6.6, 7.21], [-6.08, -0.03, 8.1], [-3.79, -1.29, 8.11], [-1.56, 5.28, 8.1], [-0.0, 5.28, 9.14], [-3.05, 5.25, 10.23], [-0.74, 6.61, 10.23], [-0.79, 3.97, 10.23], [-2.28, -1.32, 11.27], [-6.07, -0.0, 12.33], [-3.82, -1.3, 12.33], [-1.54, 5.25, 12.33], [0.0, 5.28, 13.38], [-3.03, 5.25, 14.43], [-0.74, 6.62, 14.43], [-0.79, 3.96, 14.43], [-2.28, 6.59, 15.49], [-6.09, -0.0, 16.53], [-3.82, -1.3, 16.51], [-1.54, 5.25, 16.53], [-0.02, 5.25, 17.66], [-3.01, 5.28, 18.6], [-0.78, 6.65, 18.56], [-0.8, 3.92, 18.63], [-6.43, -1.85, 31.19], [-0.71, 0.12, 29.4], [-1.86, 2.1, 27.63], [-6.44, -1.85, 24.38], [-0.78, 0.13, 22.64], [-1.83, 2.17, 20.78], [-3.0, 4.08, 31.19], [-4.14, 2.1, 29.4], [-5.29, 4.08, 27.63], [-3.01, 4.08, 24.38], [-4.12, 2.06, 22.65], [-5.31, 4.05, 20.95], [-6.43, 2.1, 31.19], [-0.71, 4.07, 29.4], [-1.86, 6.06, 27.63], [-6.43, 2.12, 24.38], [-0.72, 4.1, 22.65], [-1.88, 6.06, 20.77], [-3.0, 0.12, 31.19], [-4.14, -1.86, 29.4], [-5.29, 0.12, 27.63], [-3.01, 0.11, 24.44], [-4.14, -1.83, 22.65], [-5.31, 0.11, 20.79]], "relaxed_positions_A": [[-4.57, 2.64, 7.21], [-1.51, -0.03, 8.1], [-6.07, 2.67, 8.11], [-3.84, 1.32, 8.1], [-2.29, 1.32, 9.14], [-5.33, 1.29, 10.23], [-3.02, 2.66, 10.23], [-3.07, 0.01, 10.23], [-4.57, 2.64, 11.27], [-1.5, 0.0, 12.33], [-6.11, 2.66, 12.33], [-3.82, 1.3, 12.33], [-2.29, 1.32, 13.38], [-5.32, 1.3, 14.44], [-3.04, 2.66, 14.43], [-3.07, 0.0, 14.44], [-4.58, 2.65, 15.49], [-1.48, 0.01, 16.53], [-6.1, 2.63, 16.56], [-3.82, 1.32, 16.53], [-2.28, 1.31, 17.64], [-5.29, 1.3, 18.59], [-3.06, 2.66, 18.6], [-3.07, -0.04, 18.53], [-6.85, -1.32, 7.21], [-3.8, 3.93, 8.1], [-1.5, 2.67, 8.11], [-6.13, -2.64, 8.1], [-4.57, -2.64, 9.14], [-0.76, 1.29, 10.23], [-5.31, -1.3, 10.23], [-5.36, 3.97, 10.23], [-6.86, -1.32, 11.27], [-3.78, 3.96, 12.33], [-1.54, 2.66, 12.33], [-6.11, -2.66, 12.33], [-4.57, -2.64, 13.38], [-0.75, 1.3, 14.43], [-5.32, -1.3, 14.44], [-5.36, 3.96, 14.44], [-0.0, 2.64, 15.49], [-3.8, 3.96, 16.56], [-1.54, 2.65, 16.53], [-6.1, -2.64, 16.55], [-4.57, -2.62, 17.65], [-0.73, 1.3, 18.6], [-5.29, -1.26, 18.62], [-5.38, 3.93, 18.56], [-2.28, 6.6, 7.21], [-6.08, -0.03, 8.1], [-3.79, -1.29, 8.11], [-1.56, 5.28, 8.1], [-0.0, 5.28, 9.14], [-3.05, 5.25, 10.23], [-0.74, 6.61, 10.23], [-0.79, 3.97, 10.23], [-2.28, -1.32, 11.27], [-6.07, 0.0, 12.33], [-3.82, -1.3, 12.33], [-1.54, 5.25, 12.33], [0.0, 5.28, 13.38], [-3.04, 5.25, 14.44], [-0.74, 6.62, 14.43], [-0.78, 3.97, 14.44], [-2.27, 6.6, 15.49], [-6.09, 0.01, 16.54], [-3.82, -1.31, 16.52], [-1.53, 5.26, 16.54], [-0.02, 5.25, 17.68], [-3.02, 5.3, 18.61], [-0.79, 6.63, 18.59], [-0.8, 3.93, 18.65], [-6.46, -1.9, 31.18], [-0.74, 0.07, 29.4], [-1.89, 2.06, 27.62], [-6.45, -1.88, 24.44], [-0.76, 0.13, 22.71], [-1.84, 2.14, 20.84], [-3.03, 4.04, 31.18], [-4.17, 2.05, 29.4], [-5.32, 4.04, 27.62], [-3.02, 4.05, 24.44], [-4.13, 2.07, 22.7], [-5.32, 4.05, 20.97], [-6.46, 2.06, 31.18], [-0.74, 4.03, 29.4], [-1.89, 6.02, 27.62], [-6.45, 2.09, 24.44], [-0.72, 4.09, 22.72], [-1.88, 6.04, 20.83], [-3.03, 0.08, 31.18], [-4.17, -1.91, 29.4], [-5.32, 0.08, 27.62], [-3.03, 0.09, 24.47], [-4.15, -1.85, 22.69], [-5.31, 0.1, 20.84]], "largest_force_eV_per_A": 0.015}, "notes_on_the_results": {"warnings": ["ZrTe₂ has few states at its Fermi level, which its faces, strain or doping can therefore move, and it's calculated without spin–orbit coupling."]}, "run_times": ["structure search with the learned potential PET-MAD and D3 (96 atoms): 121 s on 16 vCPUs (AMD EPYC).", "r²SCAN+rVV10 relaxation of a slab in our DFT code, 5 runs (24 to 96 atoms): 20 to 486 s each on 16 vCPUs (AMD EPYC, Intel Xeon).", "r²SCAN+rVV10 single point of a slab in our DFT code, 4 runs (72 to 96 atoms): 236 to 510 s each on 60 vCPUs (AMD EPYC).", "r²SCAN+rVV10 single point of a slab in our DFT code (24 atoms): 108 s on 16 vCPUs (Intel Xeon)."]}